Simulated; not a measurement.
{"material": "Cr on AlAs(110)", "family": "semiconductors under one contact", "design": {"semiconductor": "AlAs", "face": "(110)", "contact": "Cr"}, "name": "Cr on AlAs(110)", "semiconductor": "AlAs", "semiconductor_face": "(110)", "contact": "Cr", "contact_structure": "bcc", "contact_space_group": "Im-3m", "spin": "none, so any magnetic order is left out", "terminating_element": null, "segregated_element": null, "method": "Periodic cells of alternating semiconductor and contact, each with two interfaces and its own orientation of the contact, which takes the strain. The learned potential PET-MAD chose each cell's endings and arrangement. Our DFT code then relaxed all but the semiconductor's middle in r²SCAN (PAW, 480 eV). A barrier joins r²SCAN's Fermi level to the bulk's HSE06 band edges through the electrostatic potential in that middle, with spin–orbit coupling in the valence edge. It and the interface energy are means of the cell's two interfaces. The interface energy is against the bulk semiconductor and the strained contact, whose strain energy is the learned potential's, at the chemical potentials given, which are in the middle of any range that is left free, and against the pure element for any added atoms. That with no reservoir has each cell at the potentials that favour it least, of those that the two crystals allow. A relaxation has settled once its forces are under 0.12 eV/Å and the next step promises under 0.03 eV, or once they are under 0.35 eV/Å and two steps have gained under 0.03 eV.", "check_against_measurements": {"summary": "The calculated electron barriers were compared with 84 published values, for cleanly laid metals and a few silicides on 16 semiconductors, and their difference between two semiconductors under one contact was 0.42 eV off (root mean square), or 0.38 eV without two partly finished cases. Diamond, SiC, GaN and ZnO were then set aside, as their barriers had been 0.6 to 1.2 eV off in separate checks of changing the contact, and on the other eleven it was 0.30 eV off, against 0.58 eV for predicting none, with barriers that were 0.16 eV too low on average, and nearly 0.4 eV on ZnS, ZnTe and CdTe. The difference between two contacts on one III–V crystal was worse than predicting none, and so was that between two nitrides or other such compounds on Si or Ge. On Ge, counting a later comparison, six of the seven contacts that were calculated under 0.35 eV measure 0.49 to 0.60. The ordered alloys, InAs, GaSb, AlSb, AlP, BP, BAs, BeTe, CdSe, the polar faces of CdS, compound contacts on any of these but Si and Ge, hole barriers, interface energies and the effect of changing the face are unchecked.", "properties": {"electron barrier": {"bar": "missed, with an error in a change of 0.42 eV, against a bar of 0.40 and 1.50 for predicting no change, once two partly finished cases are counted", "least_change_taken_as_resolved": "0.45 eV"}}, "failed": {"a barrier's change between two contacts on one III–V crystal": "an error in a change of 0.22 eV, against a bar of 0.40 and 0.17 for predicting no change", "a barrier's change between two nitrides or other such compounds on Si or Ge": "an error in a change of 0.36 eV, against a bar of 0.40 and 0.26 for predicting no change"}}, "notes": ["arsenic's chemical potential is against its layers as r²SCAN relaxed them, which lie much further apart than in grey arsenic", "every interface is clean and at 0 K; the search lets the outer 3 to 4 Å of each crystal mix, which for a reactive metal can take up most or all of the contact, as that may be only 11 Å thick", "the search is short and can miss the lowest arrangement, and the barriers have no image lowering or band bending", "the k-mesh is shifted to leave out the zone's centre, so states at a band's very edge aren't sampled; a negative barrier means that the Fermi level lies in the band, and its size is rough", "VASP supplied the band edges' small steps from the k-mesh to the true extrema, and the spin–orbit shift"], "caution": "Some of these results are doubtful; see the notes after them.", "electron_barrier_eV": 0.34, "hole_barrier_eV": 1.65, "hse06_band_gap_eV": 1.99, "interface_energy_J_per_m2": 1.83, "interface_energy_with_no_reservoir_J_per_m2": 2.02, "values_are": "means over the cells", "cells_without_a_result": 0, "barrier_standard_error_eV": 0.11, "barrier_standard_error_is": "from these cells' scatter", "chemical_potentials_against_the_elements_eV": {"Al": -0.63, "As": -0.63, "Cr": 0.0}, "cells": [{"contact_face": "(110)", "contact_strains_percent": [0.3, 0.3], "area_angstrom2": 45.6, "formula": "Al26As28Cr54", "electron_barrier_eV": 0.23, "hole_barrier_eV": 1.77, "interface_energy_J_per_m2": 1.8, "rough_electron_barriers_at_the_semiconductors_upper_and_lower_faces_from_the_field_in_its_middle_eV": [0.4, 0.05], "k_mesh": [4, 4, 1], "largest_force_eV_per_angstrom": 0.085, "relaxation_settled": true, "thickest_mixed_layer_angstrom": 0.1, "contact_atoms": 54, "contact_atoms_over_3.6_angstrom_from_the_semiconductors": 34, "structure_from_the_learned_potential": {"lattice_angstrom": [[4.014, 5.676, 0.0], [-4.014, 5.676, 0.0], [1.991, -1.326, 40.328]], "species": ["Cr", "Cr", "Cr", "Cr", "Cr", "Cr", "Cr", "Cr", "Cr", "Cr", "Cr", "Cr", "Cr", "Cr", "As", "As", "As", "As", "Al", "Al", "Al", "Al", "As", "As", "Al", "As", "Al", "As", "Al", "As", "Al", "As", "Al", "As", "Al", "As", "Al", "As", "Al", "As", "Al", "As", "Al", "As", "Al", "As", "Al", "As", "Al", "As", "Al", "As", "As", "As", "Al", "Al", "Al", "Al", "As", "As", "As", "As", "Al", "Al", "Al", "Al", "As", "As", "Cr", "Cr", "Cr", "Cr", "Cr", "Cr", "Cr", "Cr", "Cr", "Cr", "Cr", "Cr", "Cr", "Cr", "Cr", "Cr", "Cr", "Cr", "Cr", "Cr", "Cr", "Cr", "Cr", "Cr", "Cr", "Cr", "Cr", "Cr", "Cr", "Cr", "Cr", "Cr", "Cr", "Cr", "Cr", "Cr", "Cr", "Cr", "Cr", "Cr"], "cartesian_positions_angstrom": [[0.002, 8.457, -14.17], [0.002, 2.781, -14.17], [-2.005, 4.245, -14.132], [2.009, 4.245, -14.132], [0.002, 5.656, -14.092], [0.002, 11.332, -14.092], [2.009, 7.055, -14.073], [-2.005, 7.055, -14.073], [2.009, 8.464, -12.264], [-2.005, 8.464, -12.264], [-2.004, 5.646, -12.144], [2.01, 5.646, -12.144], [0.004, 1.533, -12.08], [0.004, 7.21, -12.08], [0.002, 9.861, -12.054], [0.002, 4.184, -12.054], [2.014, 7.249, -10.16], [-2.0, 7.249, -10.16], [0.01, 11.311, -10.03], [0.01, 5.635, -10.03], [2.009, 8.501, -8.018], [-2.005, 8.501, -8.018], [0.003, 9.918, -8.04], [0.003, 4.242, -8.04], [0.0, 0.0, -6.021], [-2.007, 7.095, -6.021], [0.0, 5.676, -6.021], [2.007, 7.095, -6.021], [2.007, 2.838, -4.014], [0.0, 9.934, -4.014], [2.007, 8.514, -4.014], [0.0, 4.257, -4.014], [0.0, 0.0, -2.007], [-2.007, 7.095, -2.007], [0.0, 5.676, -2.007], [2.007, 7.095, -2.007], [-2.007, 8.514, 0.0], [0.0, 9.934, 0.0], [-2.007, 2.838, 0.0], [0.0, 4.257, 0.0], [0.0, 0.0, 2.007], [-2.007, 7.095, 2.007], [0.0, 5.676, 2.007], [2.007, 7.095, 2.007], [2.007, 2.838, 4.014], [0.0, 9.934, 4.014], [-2.007, 2.838, 4.014], [0.0, 4.257, 4.014], [0.0, 0.0, 6.021], [-2.007, 7.095, 6.021], [0.0, 5.676, 6.021], [2.007, 7.095, 6.021], [-0.002, 4.246, 8.03], [-0.002, 9.923, 8.031], [-2.009, 8.511, 8.02], [2.005, 8.51, 8.02], [-0.005, 11.354, 10.008], [-0.005, 5.677, 10.007], [2.002, 7.084, 10.052], [-2.011, 7.084, 10.052], [-0.005, 9.924, 12.018], [-0.005, 4.248, 12.018], [-2.013, 8.502, 12.04], [2.002, 8.502, 12.04], [-0.01, 11.083, 14.161], [-0.01, 5.407, 14.162], [-2.017, 7.27, 14.218], [1.997, 7.27, 14.218], [-0.011, 1.526, 16.034], [-0.011, 7.202, 16.035], [-2.017, 5.66, 16.11], [1.997, 5.66, 16.11], [-2.021, 8.606, 16.2], [1.993, 8.607, 16.2], [-0.013, 9.981, 16.329], [-0.014, 4.304, 16.329], [1.994, 7.158, 18.12], [-2.019, 7.158, 18.12], [-0.013, 5.738, 18.133], [-0.013, 11.415, 18.133], [-0.013, 2.885, 18.167], [-0.013, 8.562, 18.167], [1.994, 4.33, 18.224], [-2.019, 4.329, 18.224], [-0.013, 7.152, 20.162], [-0.013, 9.99, 20.198], [1.994, 5.734, 20.172], [-2.02, 5.734, 20.172], [-0.013, 1.476, 20.162], [1.994, 8.572, 20.181], [-2.02, 8.572, 20.182], [-0.013, 4.313, 20.197], [-0.014, 8.571, 22.192], [-0.014, 11.41, 22.197], [1.994, 7.153, 22.179], [-2.02, 7.153, 22.179], [-0.014, 2.895, 22.192], [-2.02, 4.313, 22.194], [1.994, 4.313, 22.194], [-0.014, 5.733, 22.197], [-0.013, 9.989, 24.197], [-0.013, 1.477, 24.175], [1.993, 8.573, 24.209], [-2.021, 8.573, 24.209], [-0.013, 4.313, 24.197], [-2.02, 5.737, 24.231], [1.993, 5.737, 24.231], [-0.013, 7.153, 24.175]]}, "structure_relaxed_in_r2scan": {"lattice_angstrom": [[4.014, 5.676, 0.0], [-4.014, 5.676, 0.0], [1.994, -1.32, 40.252]], "species": ["Cr", "Cr", "Cr", "Cr", "Cr", "Cr", "Cr", "Cr", "Cr", "Cr", "Cr", "Cr", "Cr", "Cr", "As", "As", "As", "As", "Al", "Al", "Al", "Al", "As", "As", "Al", "As", "Al", "As", "Al", "As", "Al", "As", "Al", "As", "Al", "As", "Al", "As", "Al", "As", "Al", "As", "Al", "As", "Al", "As", "Al", "As", "Al", "As", "Al", "As", "As", "As", "Al", "Al", "Al", "Al", "As", "As", "As", "As", "Al", "Al", "Al", "Al", "As", "As", "Cr", "Cr", "Cr", "Cr", "Cr", "Cr", "Cr", "Cr", "Cr", "Cr", "Cr", "Cr", "Cr", "Cr", "Cr", "Cr", "Cr", "Cr", "Cr", "Cr", "Cr", "Cr", "Cr", "Cr", "Cr", "Cr", "Cr", "Cr", "Cr", "Cr", "Cr", "Cr", "Cr", "Cr", "Cr", "Cr", "Cr", "Cr", "Cr", "Cr"], "cartesian_positions_angstrom": [[0.0, 8.43, -14.165], [0.0, 2.754, -14.165], [-2.006, 4.22, -14.11], [2.007, 4.22, -14.11], [0.0, 5.672, -14.084], [0.0, 11.348, -14.084], [2.007, 7.041, -14.051], [-2.006, 7.041, -14.051], [2.007, 8.415, -12.264], [-2.007, 8.415, -12.264], [-2.007, 5.659, -12.101], [2.006, 5.659, -12.101], [0.001, 1.552, -11.986], [0.001, 7.228, -11.986], [0.0, 9.85, -12.115], [0.0, 4.174, -12.115], [2.011, 7.257, -10.125], [-2.003, 7.257, -10.125], [0.003, 11.271, -10.05], [0.003, 5.595, -10.05], [2.008, 8.512, -8.022], [-2.006, 8.512, -8.022], [0.001, 9.926, -8.026], [0.001, 4.25, -8.026], [0.0, 0.0, -6.021], [-2.007, 7.095, -6.021], [0.0, 5.676, -6.021], [2.007, 7.095, -6.021], [2.007, 2.838, -4.014], [0.0, 9.934, -4.014], [2.007, 8.514, -4.014], [0.0, 4.257, -4.014], [0.0, 0.0, -2.007], [-2.007, 7.095, -2.007], [0.0, 5.676, -2.007], [2.007, 7.095, -2.007], [-2.007, 8.514, 0.0], [0.0, 9.934, 0.0], [-2.007, 2.838, 0.0], [0.0, 4.257, 0.0], [0.0, 0.0, 2.007], [-2.007, 7.095, 2.007], [0.0, 5.676, 2.007], [2.007, 7.095, 2.007], [2.007, 2.838, 4.014], [0.0, 9.934, 4.014], [-2.007, 2.838, 4.014], [0.0, 4.257, 4.014], [0.0, 0.0, 6.021], [-2.007, 7.095, 6.021], [0.0, 5.676, 6.021], [2.007, 7.095, 6.021], [-0.003, 4.258, 8.026], [-0.003, 9.934, 8.026], [-2.01, 8.512, 8.038], [2.004, 8.512, 8.038], [-0.005, 11.356, 10.03], [-0.005, 5.68, 10.03], [2.002, 7.095, 10.05], [-2.012, 7.095, 10.05], [-0.007, 9.936, 12.026], [-0.007, 4.26, 12.026], [-2.014, 8.522, 12.061], [2.0, 8.522, 12.061], [-0.01, 11.094, 14.18], [-0.01, 5.418, 14.18], [-2.017, 7.262, 14.198], [1.997, 7.262, 14.198], [-0.012, 1.537, 16.083], [-0.012, 7.214, 16.083], [-2.018, 5.671, 16.124], [1.995, 5.671, 16.124], [-2.019, 8.619, 16.203], [1.995, 8.619, 16.203], [-0.012, 9.973, 16.331], [-0.012, 4.297, 16.331], [1.995, 7.152, 18.111], [-2.019, 7.152, 18.111], [-0.012, 5.735, 18.121], [-0.012, 11.411, 18.121], [-0.012, 2.863, 18.149], [-0.012, 8.54, 18.149], [1.995, 4.329, 18.193], [-2.019, 4.329, 18.193], [-0.012, 7.15, 20.144], [-0.012, 9.983, 20.164], [1.995, 5.731, 20.147], [-2.019, 5.731, 20.147], [-0.012, 1.473, 20.144], [1.995, 8.568, 20.153], [-2.019, 8.568, 20.153], [-0.012, 4.306, 20.164], [-0.012, 8.566, 22.145], [-0.012, 11.406, 22.166], [1.995, 7.144, 22.153], [-2.019, 7.144, 22.153], [-0.012, 2.89, 22.145], [-2.019, 4.31, 22.153], [1.995, 4.31, 22.153], [-0.012, 5.73, 22.166], [-0.012, 9.983, 24.143], [-0.012, 1.465, 24.136], [1.995, 8.574, 24.147], [-2.019, 8.574, 24.147], [-0.012, 4.306, 24.143], [-2.019, 5.726, 24.174], [1.995, 5.726, 24.174], [-0.012, 7.142, 24.136]]}}, {"contact_face": "(110)", "contact_strains_percent": [0.3, 0.3], "area_angstrom2": 68.4, "formula": "Al39As41Cr82", "electron_barrier_eV": 0.46, "hole_barrier_eV": 1.54, "interface_energy_J_per_m2": 1.87, "k_mesh": [4, 4, 1], "largest_force_eV_per_angstrom": 0.055, "relaxation_settled": true, "thickest_mixed_layer_angstrom": 0.2, "contact_atoms": 82, "contact_atoms_over_3.6_angstrom_from_the_semiconductors": 52, "structure_from_the_learned_potential": {"lattice_angstrom": [[4.014, 5.676, 0.0], [-8.028, 5.676, 0.0], [4.238, -0.156, 40.383]], "species": ["Cr", "Cr", "Cr", "Cr", "Cr", "Cr", "Cr", "Cr", "Cr", "Cr", "Cr", "Cr", "Cr", "Cr", "Cr", "Cr", "Cr", "Cr", "Cr", "Cr", "Cr", "As", "Cr", "Cr", "As", "Al", "As", "As", "Al", "Al", "As", "As", "As", "Al", "Al", "Al", "Al", "Al", "Al", "As", "As", "As", "Al", "As", "Al", "As", "Al", "As", "Al", "As", "Al", "As", "Al", "As", "Al", "As", "Al", "As", "Al", "As", "Al", "As", "Al", "As", "Al", "As", "Al", "As", "Al", "As", "Al", "As", "Al", "As", "Al", "As", "Al", "As", "Al", "As", "Al", "As", "Al", "As", "As", "As", "As", "Al", "Al", "Al", "Al", "Al", "As", "As", "Al", "As", "Al", "Al", "As", "Al", "As", "As", "Cr", "As", "Cr", "Cr", "Cr", "Cr", "Cr", "Cr", "Cr", "Cr", "Cr", "Cr", "Cr", "Cr", "Cr", "Cr", "Cr", "Cr", "Cr", "Cr", "Cr", "Cr", "Cr", "Cr", "Cr", "Cr", "Cr", "Cr", "Cr", "Cr", "Cr", "Cr", "Cr", "Cr", "Cr", "Cr", "Cr", "Cr", "Cr", "Cr", "Cr", "Cr", "Cr", "Cr", "Cr", "Cr", "Cr", "Cr", "Cr", "Cr", "Cr", "Cr", "Cr", "Cr", "Cr", "Cr", "Cr", "Cr", "Cr", "Cr"], "cartesian_positions_angstrom": [[-2.82, 9.055, -16.269], [-0.173, 1.471, -16.255], [-1.46, 5.255, -16.244], [-6.146, 5.767, -16.237], [-3.502, 6.703, -16.204], [-0.806, 7.633, -16.197], [-4.148, 4.329, -16.173], [3.219, 4.761, -16.175], [-5.486, 8.141, -16.172], [0.517, 3.863, -16.155], [-2.14, 2.896, -16.161], [1.202, 6.21, -16.149], [-2.205, 7.134, -14.404], [-3.39, 10.851, -14.357], [-0.829, 3.434, -14.248], [-1.514, 9.569, -14.256], [-2.773, 4.829, -14.231], [-4.103, 8.528, -14.072], [0.511, 8.085, -14.128], [-0.136, 5.802, -14.101], [2.552, 6.63, -14.144], [1.148, 1.882, -14.205], [-4.762, 6.211, -14.112], [1.787, 4.448, -14.034], [-4.418, 10.473, -12.311], [-1.34, 7.752, -12.266], [-4.155, 4.405, -12.259], [0.122, 4.314, -12.095], [-5.673, 8.288, -12.063], [-2.013, 2.757, -12.114], [-1.992, 7.042, -10.025], [1.973, 7.177, -9.994], [-6.015, 7.059, -10.01], [-4.085, 11.415, -10.041], [-4.016, 5.632, -10.059], [0.032, 5.654, -10.006], [-1.998, 8.511, -8.029], [-6.012, 8.513, -8.004], [-2.001, 2.862, -7.976], [-4.01, 9.935, -8.082], [-4.011, 4.252, -8.043], [0.021, 4.243, -8.019], [-4.014, 5.676, -6.021], [-2.007, 7.095, -6.021], [-8.028, 5.676, -6.021], [-6.021, 7.095, -6.021], [0.0, 5.676, -6.021], [-2.007, 1.419, -6.021], [-2.007, 8.514, -4.014], [-4.014, 4.257, -4.014], [-6.021, 8.514, -4.014], [-4.014, 9.934, -4.014], [-2.007, 2.838, -4.014], [0.0, 4.257, -4.014], [-4.014, 5.676, -2.007], [-2.007, 7.095, -2.007], [0.0, 0.0, -2.007], [-6.021, 7.095, -2.007], [0.0, 5.676, -2.007], [-2.007, 1.419, -2.007], [-2.007, 8.514, 0.0], [-4.014, 4.257, 0.0], [-6.021, 8.514, 0.0], [-4.014, 9.934, 0.0], [-2.007, 2.838, 0.0], [0.0, 4.257, 0.0], [-4.014, 5.676, 2.007], [-2.007, 7.095, 2.007], [-8.028, 5.676, 2.007], [-6.021, 7.095, 2.007], [0.0, 5.676, 2.007], [-2.007, 1.419, 2.007], [-2.007, 8.514, 4.014], [-4.014, 4.257, 4.014], [2.007, 2.838, 4.014], [-4.014, 9.934, 4.014], [-2.007, 2.838, 4.014], [0.0, 4.257, 4.014], [-4.014, 5.676, 6.021], [-2.007, 7.095, 6.021], [-8.028, 5.676, 6.021], [-6.021, 7.095, 6.021], [0.0, 5.676, 6.021], [-2.007, 1.419, 6.021], [-0.005, 4.23, 8.022], [-4.003, 4.231, 8.044], [-4.02, 9.971, 8.082], [-6.014, 8.546, 7.971], [-2.021, 8.539, 7.994], [-2.001, 2.79, 8.049], [-4.068, 5.74, 9.957], [0.013, 5.623, 10.017], [-1.981, 7.042, 9.954], [-6.043, 7.151, 9.973], [-3.992, 11.361, 10.134], [1.993, 7.099, 10.132], [-2.363, 2.99, 12.053], [-5.903, 8.352, 12.093], [-3.745, 9.855, 12.133], [-1.48, 7.997, 12.123], [-0.02, 4.285, 12.166], [-4.365, 4.754, 12.227], [-2.014, 9.876, 14.008], [2.115, 6.967, 14.049], [-0.52, 6.096, 14.049], [0.085, 8.464, 14.054], [-5.303, 6.546, 14.093], [0.675, 2.245, 14.142], [-3.889, 11.23, 14.176], [1.444, 4.564, 14.183], [-4.65, 8.856, 14.183], [-3.172, 5.153, 14.222], [-1.265, 3.784, 14.242], [-2.622, 7.424, 14.28], [-1.261, 7.983, 16.073], [-6.592, 6.037, 16.102], [0.089, 4.193, 16.113], [-4.586, 4.651, 16.115], [-5.94, 8.401, 16.14], [-2.582, 3.21, 16.137], [2.76, 5.121, 16.142], [0.744, 6.551, 16.134], [-3.928, 7.009, 16.157], [-3.268, 9.385, 16.162], [-0.572, 1.815, 16.161], [-1.893, 5.597, 16.199], [1.424, 4.642, 18.155], [0.751, 2.276, 18.131], [-3.932, 11.264, 18.159], [-0.583, 6.074, 18.127], [-1.253, 3.697, 18.171], [2.093, 7.009, 18.153], [-2.588, 7.489, 18.162], [-3.259, 5.113, 18.148], [0.085, 8.438, 18.146], [-4.6, 8.904, 18.153], [-5.265, 6.53, 18.149], [-1.92, 9.846, 18.143], [0.085, 4.172, 20.154], [-0.581, 1.799, 20.164], [2.76, 5.113, 20.158], [-1.923, 5.595, 20.17], [-2.591, 3.225, 20.15], [0.753, 6.538, 20.159], [-3.93, 7.01, 20.158], [-4.603, 4.647, 20.167], [-1.252, 7.955, 20.161], [-5.934, 8.419, 20.172], [-6.608, 6.063, 20.156], [-3.261, 9.377, 20.168], [-1.255, 3.696, 22.164], [2.092, 7.004, 22.151], [1.423, 4.639, 22.171], [-3.263, 5.113, 22.151], [0.081, 8.431, 22.173], [-0.589, 6.065, 22.179], [-5.266, 6.528, 22.201], [-1.926, 9.849, 22.178], [-2.6, 7.496, 22.174], [0.754, 2.273, 22.183], [-3.925, 11.254, 22.188], [-4.598, 8.898, 22.162]]}, "structure_relaxed_in_r2scan": {"lattice_angstrom": [[4.014, 5.676, 0.0], [-8.028, 5.676, 0.0], [4.253, -0.174, 40.267]], "species": ["Cr", "Cr", "Cr", "Cr", "Cr", "Cr", "Cr", "Cr", "Cr", "Cr", "Cr", "Cr", "Cr", "Cr", "Cr", "Cr", "Cr", "Cr", "Cr", "Cr", "Cr", "As", "Cr", "Cr", "As", "Al", "As", "As", "Al", "Al", "As", "As", "As", "Al", "Al", "Al", "Al", "Al", "Al", "As", "As", "As", "Al", "As", "Al", "As", "Al", "As", "Al", "As", "Al", "As", "Al", "As", "Al", "As", "Al", "As", "Al", "As", "Al", "As", "Al", "As", "Al", "As", "Al", "As", "Al", "As", "Al", "As", "Al", "As", "Al", "As", "Al", "As", "Al", "As", "Al", "As", "Al", "As", "As", "As", "As", "Al", "Al", "Al", "Al", "Al", "As", "As", "Al", "As", "Al", "Al", "As", "Al", "As", "As", "Cr", "As", "Cr", "Cr", "Cr", "Cr", "Cr", "Cr", "Cr", "Cr", "Cr", "Cr", "Cr", "Cr", "Cr", "Cr", "Cr", "Cr", "Cr", "Cr", "Cr", "Cr", "Cr", "Cr", "Cr", "Cr", "Cr", "Cr", "Cr", "Cr", "Cr", "Cr", "Cr", "Cr", "Cr", "Cr", "Cr", "Cr", "Cr", "Cr", "Cr", "Cr", "Cr", "Cr", "Cr", "Cr", "Cr", "Cr", "Cr", "Cr", "Cr", "Cr", "Cr", "Cr", "Cr", "Cr", "Cr", "Cr", "Cr", "Cr"], "cartesian_positions_angstrom": [[-2.839, 9.066, -16.219], [-0.22, 1.484, -16.215], [-1.48, 5.282, -16.191], [-6.164, 5.797, -16.169], [-3.515, 6.702, -16.162], [-0.825, 7.65, -16.167], [-4.168, 4.35, -16.155], [3.197, 4.789, -16.15], [-5.486, 8.154, -16.149], [0.5, 3.863, -16.109], [-2.198, 2.922, -16.144], [1.175, 6.225, -16.086], [-2.233, 7.161, -14.368], [-3.484, 10.89, -14.339], [-0.853, 3.443, -14.214], [-1.526, 9.566, -14.238], [-2.805, 4.852, -14.188], [-4.112, 8.547, -14.07], [0.475, 8.104, -14.148], [-0.168, 5.833, -14.052], [2.526, 6.698, -14.145], [1.121, 1.894, -14.197], [-4.793, 6.217, -14.108], [1.772, 4.404, -14.031], [-4.403, 10.386, -12.267], [-1.325, 7.764, -12.251], [-4.194, 4.421, -12.215], [0.141, 4.31, -12.094], [-5.653, 8.239, -12.067], [-2.07, 2.727, -12.135], [-1.991, 7.046, -10.013], [1.97, 7.189, -9.988], [-6.028, 7.045, -9.997], [-4.105, 11.408, -10.041], [-4.012, 5.642, -10.049], [0.032, 5.665, -10.02], [-1.996, 8.511, -8.039], [-6.008, 8.511, -8.018], [-1.999, 2.873, -7.985], [-4.008, 9.936, -8.061], [-4.013, 4.257, -8.025], [0.028, 4.25, -8.016], [-4.014, 5.676, -6.021], [-2.007, 7.095, -6.021], [-8.028, 5.676, -6.021], [-6.021, 7.095, -6.021], [0.0, 5.676, -6.021], [-2.007, 1.419, -6.021], [-2.007, 8.514, -4.014], [-4.014, 4.257, -4.014], [-6.021, 8.514, -4.014], [-4.014, 9.934, -4.014], [-2.007, 2.838, -4.014], [0.0, 4.257, -4.014], [-4.014, 5.676, -2.007], [-2.007, 7.095, -2.007], [0.0, 0.0, -2.007], [-6.021, 7.095, -2.007], [0.0, 5.676, -2.007], [-2.007, 1.419, -2.007], [-2.007, 8.514, 0.0], [-4.014, 4.257, 0.0], [-6.021, 8.514, 0.0], [-4.014, 9.934, 0.0], [-2.007, 2.838, 0.0], [0.0, 4.257, 0.0], [-4.014, 5.676, 2.007], [-2.007, 7.095, 2.007], [-8.028, 5.676, 2.007], [-6.021, 7.095, 2.007], [0.0, 5.676, 2.007], [-2.007, 1.419, 2.007], [-2.007, 8.514, 4.014], [-4.014, 4.257, 4.014], [2.007, 2.838, 4.014], [-4.014, 9.934, 4.014], [-2.007, 2.838, 4.014], [0.0, 4.257, 4.014], [-4.014, 5.676, 6.021], [-2.007, 7.095, 6.021], [-8.028, 5.676, 6.021], [-6.021, 7.095, 6.021], [0.0, 5.676, 6.021], [-2.007, 1.419, 6.021], [-0.002, 4.24, 8.014], [-4.002, 4.232, 8.025], [-4.012, 9.993, 8.083], [-6.005, 8.564, 7.974], [-2.022, 8.54, 8.009], [-1.997, 2.796, 8.06], [-4.067, 5.734, 9.955], [0.008, 5.616, 10.04], [-1.985, 7.034, 9.944], [-6.031, 7.161, 9.952], [-3.986, 11.385, 10.167], [1.981, 7.116, 10.133], [-2.363, 3.006, 12.057], [-5.867, 8.293, 12.104], [-3.719, 9.827, 12.115], [-1.445, 7.944, 12.119], [0.004, 4.268, 12.153], [-4.376, 4.729, 12.192], [-2.016, 9.852, 13.995], [2.102, 6.941, 14.065], [-0.536, 6.084, 14.036], [0.091, 8.44, 14.04], [-5.285, 6.558, 14.074], [0.702, 2.225, 14.142], [-3.889, 11.255, 14.124], [1.416, 4.568, 14.213], [-4.63, 8.856, 14.18], [-3.19, 5.164, 14.185], [-1.244, 3.729, 14.226], [-2.623, 7.416, 14.255], [-1.269, 7.962, 16.06], [-6.582, 6.038, 16.07], [0.085, 4.177, 16.112], [-4.598, 4.642, 16.09], [-5.94, 8.382, 16.125], [-2.599, 3.192, 16.085], [2.767, 5.13, 16.109], [0.714, 6.527, 16.117], [-3.937, 6.993, 16.124], [-3.272, 9.376, 16.118], [-0.564, 1.812, 16.146], [-1.896, 5.588, 16.148], [1.421, 4.63, 18.12], [0.747, 2.267, 18.091], [-3.929, 11.255, 18.12], [-0.59, 6.067, 18.09], [-1.258, 3.693, 18.131], [2.089, 7.002, 18.128], [-2.599, 7.475, 18.115], [-3.26, 5.102, 18.092], [0.075, 8.43, 18.109], [-4.605, 8.902, 18.1], [-5.272, 6.521, 18.121], [-1.924, 9.836, 18.087], [0.083, 4.162, 20.095], [-0.586, 1.798, 20.117], [2.759, 5.101, 20.109], [-1.924, 5.586, 20.117], [-2.599, 3.225, 20.101], [0.752, 6.532, 20.114], [-3.934, 7.003, 20.102], [-4.606, 4.637, 20.122], [-1.255, 7.955, 20.099], [-5.937, 8.415, 20.13], [-6.61, 6.058, 20.093], [-3.262, 9.37, 20.114], [-1.261, 3.698, 22.119], [2.09, 7.004, 22.081], [1.419, 4.641, 22.113], [-3.268, 5.113, 22.091], [0.076, 8.42, 22.111], [-0.591, 6.056, 22.092], [-5.271, 6.523, 22.133], [-1.934, 9.848, 22.11], [-2.598, 7.488, 22.101], [0.755, 2.264, 22.123], [-3.928, 11.248, 22.133], [-4.605, 8.894, 22.104]]}}], "notes_on_the_results": {"notes": ["in cell 1 the two interfaces together are rich in the semiconductor's anions, as the search could choose among a face's endings and add atoms; a real contact with fewer to draw on could have another barrier", "the search could add or remove atoms at the chemical potentials given, as if from a reservoir, and the interface energy includes what that gained; had the two crystals been their only source, with pure elements left over, the same cells would give 2.02 J/m², or less if those elements reacted in turn"]}, "run_times": ["structure search with the learned potential PET-MAD, 4 runs (103 to 162 atoms): 480 to 665 s each on 16 vCPUs (AMD EPYC).", "r²SCAN relaxation in our DFT code, 2 runs (108 to 162 atoms): 107 to 453 s each on 16 vCPUs (AMD EPYC).", "r²SCAN single point in our DFT code (108 atoms): 484 s on 16 vCPUs (AMD EPYC).", "r²SCAN single point in our DFT code (162 atoms): 719 s on 60 vCPUs (Intel Xeon)."]}